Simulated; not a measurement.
{"formula": "MgZnTe2", "space_group": "Cm", "property": "band gap", "method": {"name": "HSE06, without phonons or spin–orbit coupling, but for the values that name the coupling", "program": "dft", "known_error": "In our tests on 150 semiconductors to which it gave 1 to 4 eV, HSE06 missed the measured gap by 0.3 eV on average, and was up to about 1 eV too narrow in ionic ones."}, "notes": ["The change that spin–orbit coupling makes to the gap is from HSE06 made self-consistent with it.", "In our tests on 16 gaps under 4 eV, HSE06 with the coupling was 0.2 eV narrower than measured on average, and it can be 1 eV narrower in an ionic crystal."], "caution": "The crystal's structure or ground state is in some doubt; see the notes after the results.", "structure": {"cell": {"a": 16.352, "b": 4.411, "c": 7.682, "beta": 117.47}, "sites": [["Mg", "2a", 0, 0, 0], ["Mg", "2a", 0.2435, 0, 0.9087], ["Zn", "2a", 0.4933, 0, 0.4899], ["Zn", "2a", 0.7493, 0, 0.4176], ["Te", "2a", 0.0528, 0, 0.7055], ["Te", "2a", 0.3096, 0, 0.3157], ["Te", "2a", 0.5658, 0, 0.2431], ["Te", "2a", 0.8096, 0, 0.8002]], "relaxed_in": "r²SCAN+rVV10", "starting_structure": "a calculated one from the Alexandria database"}, "values": {"band_gap_eV": 2.53, "gap_type": "direct", "valence_top_at": "Γ", "conduction_bottom_at": "Γ", "least_direct_gap_eV": 2.53, "band_gap_with_spin_orbit_eV": 2.24, "least_direct_gap_with_spin_orbit_eV": 2.24}, "ground_state": {"method": "r²SCAN+rVV10", "program": "dft", "energy_above_hull_meV_per_atom": 23, "band_gap_eV": 2.09, "band_gap_with_spin_orbit_eV": 1.84, "magnetic_order": "none"}, "notes_on_the_results": {"notes": ["The remaining notes are on the crystal's structure and ground state.", "Another structure of this formula, one from Alexandria in space group I-42d, lies 7 meV per atom below the crystal."]}, "run_times": {"this_property": ["HSE06 single point with band energies (8 atoms, 45 k-points, bands at 5 k-points): 40 s on 16 vCPUs (AMD EPYC).", "HSE06 single point (8 atoms, 16 k-points): 9 s on 16 vCPUs (AMD EPYC).", "HSE06+SOC single point (8 atoms, 16 k-points): 51 s on 16 vCPUs (AMD EPYC).", "Together these used 27 vCPU-minutes."]}}